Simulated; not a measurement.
{"formula": "TaB2", "space_group": "I4_1/amd", "property": "barrier to an atom's migration", "of": {"atom": "B", "mechanism": "vacancy", "path": "the easiest"}, "method": {"name": "r²SCAN in a supercell, on paths from nudged elastic bands in the learned potential PET-MAD", "program": "The DFT code, with UPET 0.3.1 and ASE 3.30 for the paths", "known_error": "For vacancies in eight pure metals in our tests, plain r²SCAN missed measured barriers by 0.12 eV on average."}, "notes": ["The barrier is the least energy, above the lowest form of one isolated vacancy, at which the hops that were found join into an endless path. The energy to make the vacancy, its binding to other defects, and zero-point motion are left out.", "The supercell has 54 atoms and repeats every 8.6 Å, with the crystal's lattice held. The vacancy is neutral, since the crystal is a metal.", "The potential's own figures and the size corrections come from structures that the learned potential PET-MAD relaxed and DFT didn't. The potential was trained on r²SCAN.", "Each energy has its own size correction, for the strain between the defect and its periodic copies, which the potential finds in a cell of 324 atoms.", "The search follows a limited number of forms and hops, and can miss a lower path.", "Fixed settings of the search for hops, unless a run says otherwise: BFGS relaxes the defect's forms to 0.015 eV/Å or for 150 steps, whichever comes first. Each hop is first relaxed halfway along, in up to 5 of the roomiest ways past the atoms in between. Only hops that may bear on a barrier, and a few more, get a band, by one of those ways. Another way gets one only if its middle lies below that band's top, so a lower way can be missed. A band starts with 5 to 9 images between its ends, and has springs of 1 eV/Å² and the improved tangent. FIRE moves it to 0.3 eV/Å or for 25 steps, and then, with its top image climbing and looser limits for the others, to 0.04 eV/Å or for 80 steps. A band that passes a resting place is split there. A top image that hasn't settled is then moved on its own, by BFGS. A hop is given up if its ends relax to other places, if over 0.12 eV/Å is left on its top image, or if an atom jumps over 2.2 Å between images. In a larger cell BFGS relaxes each form and saddle to 0.01 eV/Å or for 110 steps, with a saddle kept from moving along its unstable mode, or along its band if none is found. It counts as lost there if its fastest atom's distance to one of its 4 nearest neighbours changes by over 0.3 Å. Any band still running 120 minutes into the search is stopped, and so is any relaxation at 180 minutes.", "Fixed settings of the denser bands in PET-MAD: up to 12 hops that still have no saddle, and may decide the easiest path or the barrier that was asked for, get such bands from two starts, and keep the lower. Those have 7 to 35 images between their ends, whatever number the run has set, and springs of 5 eV/Å². FIRE moves them whole for up to 250 steps, and only then do their top images climb, by BFGS. They are given up 220 minutes into the search, and in this potential the search's other two limits on time are 180 minutes longer than usual.", "Fixed settings of DFT's correction of a hop: it takes up to 10 quasi-Newton steps, which start from the potential's force constants and move no atom over 0.2 Å. They end once the next is predicted to change the energy by under 0.02 eV, or 0.06 after the last that is allowed, and that change is added. A saddle whose first forces reach 0.15 eV/Å (rms) is also tested by a step off it, if any step is left.", "The values leave out spin–orbit coupling."], "caution": "The crystal's structure or ground state is in some doubt; see the notes after the results.", "values": {"barrier_eV": 1.35, "path_crosses_the_crystal": "along a, or along a like direction in a separate row", "hops_calculated_in_DFT": [{"between": "two B sites", "length_Å": 1.83, "direction": "in the ac plane", "saddle_above_the_lowest_form_eV": 1.35}], "neighbours_of_the_moving_atom": {"at_the_limiting_saddle": "4 Ta at 2.23 Å and 4 B at 2.38 to 2.46 Å", "nearest_other_atom_there": "Ta at 3.15 Å", "nearest_Ta_there_had_they_not_moved": "2.23 Å", "nearest_Ta_when_it_is_on_its_lattice_site": "6 at 2.42 Å"}, "size_correction_in_the_barrier_eV": -0.03, "by_the_learned_potential_alone": {"barrier_eV": 1.68, "energies_along_the_limiting_hop_without_size_correction_eV": [0.0, 0.43, 1.28, 1.71, 1.2, 0.38, 0.0], "limiting_hop_bows_by_Å": 0.0}}, "structure": {"origin_choice": 2, "cell": {"a": 3.189, "c": 10.739}, "sites": [["Ta", "4a", 0, 0.75, 0.125], ["B", "8e", 0, 0.25, 0.2917]], "relaxed_in": "r²SCAN", "starting_structure": "a calculated one from the Alexandria database"}, "ground_state": {"method": "r²SCAN", "program": "dft", "energy_above_hull_meV_per_atom": 75, "magnetic_order": "none"}, "notes_on_the_results": {"notes": ["The path that was followed crosses the crystal along a, or along a like direction in a separate row. With other hops, which only the potential followed here and puts no higher than the limiting one, a path crosses the crystal in all three directions.", "On the potential's vacancy and saddle, r²SCAN found forces of 0.20 eV/Å (rms). Relaxing them in r²SCAN moved atoms by up to 0.05 Å. That took 1 step for the vacancy and 1 step for the saddle.", "Of 2 candidate hops, the potential has a finished band for each. With no correction for the cell's size, it has the limiting hop's top at 1.71 eV. The lowest hop that this calculation left to the potential is one of 1.79 Å along c, with its top at 1.65 eV.", "Joining hops into one network in all three directions takes 1.48 eV, by a calculation that rests partly on structures which only the potential relaxed.", "In the supercell the potential has 1.71 eV for the saddle that limits its own easiest path, and on the same structures, with no atom moved, a second potential, PET-OMat, has 1.33 eV.", "The remaining notes are on the crystal's structure and ground state.", "Another structure of this formula, a measured one (COD 1510838) in space group P6/mmm, lies 11 meV per atom below the crystal."]}, "run_times": {"this_property": ["The learned potential PET-MAD, relaxations and nudged elastic bands for a vacancy's hops, then single points of the smaller cell in PET-OMat (53 atoms, at least 2 paths, minima and saddles relaxed again with 323 atoms): 2.9 min on 16 vCPUs (Intel Xeon).", "The learned potential PET-MAD, finite-difference Hessian to precondition DFT's steps, 2 runs (53 atoms): 45 to 46 s each on 4 vCPUs (AMD EPYC).", "r²SCAN single point, 5 runs (53 atoms, 5×5×5 k-mesh): 25 to 73 s each on 16 vCPUs, summing to 4.0 min.", "Together these used 1.9 vCPU-hours."]}}